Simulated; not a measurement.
{"formula": "C12H7CeN2O7", "space_group": "Cc", "property": "orbital make-up of the electronic states", "method": {"name": "r²SCAN+rVV10, with Löwdin's projections of the states", "program": "our DFT code", "known_error": "In our tests on 61 crystals, our DFT code and VASP agreed within 0.05 eV on a centre and 1 point on a share nine times in ten, but another choice of orbitals often changes a share by 10 to 60% of itself, and typically moves a centre by 0.1 eV, or by 0.3 for an early metal's d and 0.7 for a metal's p."}, "notes": ["Our DFT code projects the states on free atoms' orbitals, made orthogonal by Löwdin's method, and our own script averages over energy, so counts and shares are approximate.", "A shell's centre is the mean energy of the middle 80% of its filled states, over all its element's atoms, and its marks are the means around their 10% and 90% points. Its count includes its share of the bonds, so a formally empty shell has one too.", "Energies are from the valence-band top, and states are counted down to −12 eV. A shell may have gaps between its marks, so its centre is a mean and needn't be a level. Weight in a distant band can pull a mark far out, and the centre too.", "The shares of the highest filled and the lowest empty state are means over any states that are degenerate with them. Those within 0.3 eV can differ, since a flatter band nearby can outweigh that state.", "The rest of the states lies in shells that aren't named, such as most elements' outer s, or in no orbital, as between the atoms. Most metals' empty p shells aren't projected on, so their neighbours' counts and shares take in part of that weight.", "The d shell of Ce is wide enough to take in part of the neighbours' states, so its weight in the filled states can be too high.", "These states are calculated without spin–orbit coupling, which would split Ce 4f.", "The remaining notes are on the crystal's structure and ground state.", "r²SCAN leaves the 4f electron of trivalent Ce at the Fermi level, which can make an insulator a metal. A partly filled 4f shell has several states in r²SCAN, and a calculation can end in one that is up to 0.1 eV per atom above the lowest.", "Beside the open 4f shell of trivalent Ce, Eu or Yb, the gap in r²SCAN+rVV10 usually opens at the 4f levels, and was 4 to 8 times too narrow in our tests on five oxides.", "r²SCAN+rVV10 can choose the wrong magnetic order, or give one to a crystal that really has none."], "caution": "Some of these results are doubtful; see the notes after them.", "values": {"filled_shells": {"Ce 5d": {"electrons_per_atom": 1.1, "centre_eV": -6.17, "lower_mark_eV": -9.7, "upper_mark_eV": -3.6}, "Ce 4f": {"electrons_per_atom": 1.2, "centre_eV": -0.35, "lower_mark_eV": -4.4, "upper_mark_eV": 0.0}, "C 2p": {"electrons_per_atom": 2.2, "centre_eV": -7.07, "lower_mark_eV": -10.4, "upper_mark_eV": -3.2}, "O 2p": {"electrons_per_atom": 4.6, "centre_eV": -5.96, "lower_mark_eV": -9.8, "upper_mark_eV": -3.4}, "N 2p": {"electrons_per_atom": 3.3, "centre_eV": -6.08, "lower_mark_eV": -10.2, "upper_mark_eV": -3.5}, "H 1s": {"electrons_per_atom": 0.5, "centre_eV": -8.35, "lower_mark_eV": -10.9, "upper_mark_eV": -6.0}}, "shares_within_0.3_eV_of_the_valence_band_top_percent": {"Ce 4f": 96, "C 2p": 2, "O 2p": 1, "N 2p": 1}, "shares_within_0.3_eV_of_the_conduction_band_bottom_percent": {"C 2p": 53, "N 2p": 26, "Ce 4f": 8, "O 2p": 7, "Ce 5d": 2, "the rest": 4}, "shares_of_the_highest_filled_state_percent": {"Ce 4f": 97, "C 2p": 2, "O 2p": 1}, "shares_of_the_lowest_empty_state_percent": {"C 2p": 50, "N 2p": 27, "Ce 4f": 10, "O 2p": 7, "Ce 5d": 2, "the rest": 4}, "other_spins_edge_below_the_valence_band_top_eV": 2.13, "other_spins_edge_above_the_conduction_band_bottom_eV": 0.04, "top_and_bottom_have_opposite_spins": false}, "structure": {"cell": {"a": 17.427, "b": 10.584, "c": 6.764, "beta": 111.08}, "sites": [["Ce", "4a", 0.0011, 0.2486, -0.0044], ["C", "4a", 0.0086, 0.4443, 0.4053], ["C", "4a", 0.0746, 0.0005, 0.7884], ["C", "4a", 0.0903, 0.4569, 0.5786], ["C", "4a", 0.137, 0.3513, 0.6699], ["C", "4a", 0.1527, 0.0727, 0.3417], ["C", "4a", 0.193, 0.4036, 0.2754], ["C", "4a", 0.2119, 0.2688, 0.3305], ["C", "4a", 0.2146, 0.3696, 0.8168], ["C", "4a", 0.2291, 0.0174, 0.4475], ["C", "4a", 0.2449, 0.4921, 0.8707], ["C", "4a", 0.2926, 0.2169, 0.4259], ["C", "4a", 0.2989, 0.089, 0.487], ["O", "4a", 0.0074, 0.0545, 0.187], ["O", "4a", 0.0801, 0.1138, 0.8496], ["O", "4a", 0.3198, 0.4972, 0.5167], ["O", "4a", 0.3588, 0.2841, 0.4539], ["O", "4a", 0.4149, 0.2798, 0.095], ["O", "4a", 0.4659, 0.9573, 0.844], ["O", "4a", 0.4874, 0.1637, 0.8237], ["N", "4a", 0.1169, 0.4252, 0.1338], ["N", "4a", 0.1455, 0.1943, 0.2853], ["H", "4a", 0.1122, 0.2578, 0.6233], ["H", "4a", 0.2323, 0.0806, 0.9953], ["H", "4a", 0.2543, 0.2914, 0.8939], ["H", "4a", 0.3429, 0.4086, 0.5035], ["H", "4a", 0.3593, 0.0487, 0.5665], ["H", "4a", 0.3925, 0.3649, 0.0614], ["H", "4a", 0.4386, 0.2574, -0.0108]], "relaxed_in": "r²SCAN+rVV10", "starting_structure": "a measured one from the Crystallography Open Database"}, "ground_state": {"method": "r²SCAN+rVV10", "program": "our DFT code", "energy_above_hull_meV_per_atom": 184, "magnetic_order": "ferromagnetic", "kind_of_order_is_decided_in_this_method": false}, "notes_on_the_results": {"notes": ["What a shell has below the lowest energy that is counted, as in the 2s bands of N, O and F, is left out, so its count can be short. That limit may run through a band here, so the marks and centres of C 2p, N 2p and H 1s may depend on it.", "The remaining notes are on the crystal's structure and ground state.", "The magnetic order is undecided, since the lowest states are too close to rank with confidence.", "The magnetic order is in doubt, since the runs that ranked the orders may have filled the orbitals differently."]}, "run_times": {"this_property": ["Our DFT code, r²SCAN+rVV10 single point with density of states (58 atoms, 72 k-points, 12×12×12 k-mesh for the density of states, spin-polarised): 45 min on 16 vCPUs (Intel Xeon)."]}}